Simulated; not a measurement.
{"formula": "Ba2Ca2Ni3C5", "space_group": "C2/m", "property": "surface energy and work function", "of": {"face": "(2 0 -1)", "terminations": ["Ba, with Ni at 0.22 Å beneath it as cut", "NiC, with Ba at 1.20 Å beneath it as cut"]}, "method": {"name": "r²SCAN on a slab", "program": "dft", "known_error": "In our r²SCAN tests, work functions were 0.2 eV too low on average and up to 0.7 (37 faces of 16 crystals), and five elements' mean surface energies within 21% of measurement; compounds' are untested."}, "notes": ["The slab has no spin, so any moment that Ni would take up at the face is left out.", "The surface stress is rough: in our test on one face of a metal, it went from 0.8 to 1.9 N/m with the mesh and the thickness.", "The cut breaks 5.2 Ba–C (2.88 Å), 5.2 Ni–Ni (2.65 Å), 2.6 Ca–C (2.58 Å) and 2.6 Ni–C (1.81 Å) bonds per nm², for the two new faces together.", "The slab's two sides differ, so its energy and stress are their means, and any pair of numbers is in the order of the terminations.", "The slab is bare and stoichiometric. A learned potential (PET-OMat) chose its cut and starting positions, from which r²SCAN relaxed it, with its middle held. A reconstruction may have been missed, and no other thickness was tried."], "caution": "Some of these results are doubtful; see the notes after them.", "structure": {"cell": {"a": 11.418, "b": 3.873, "c": 10.491, "beta": 111.72}, "sites": [["Ba", "4i", 0.0872, 0, 0.3879], ["Ca", "4i", 0.2624, 0, 0.853], ["Ni", "2a", 0, 0, 0], ["Ni", "4i", 0.4439, 0, 0.1399], ["C", "2b", 0, 0.5, 0], ["C", "4i", 0.3314, 0, 0.366], ["C", "4i", 0.3823, 0, 0.2748]], "relaxed_in": "r²SCAN", "starting_structure": "a calculated one, made by putting other elements into a structure from the Materials Project or the Crystallography Open Database and relaxing it with the learned potential PET-OMat", "slab": {"atoms": 48, "thickness_A": 11.2, "surface_cell": {"a": 7.75, "b": 10.1, "gamma": 78.9}}}, "values": {"mean_surface_energy_J_per_m2": 1.11, "work_function_eV": [2.19, 3.28], "mean_tensile_surface_stress_averaged_over_directions_N_per_m": 1.3, "outer_atoms_move_out_from_slab_middle_A": [{"Ba": {"least": 0.09, "greatest": 0.2}}, {"Ni": -0.29, "C": -0.13}]}, "ground_state": {"method": "r²SCAN", "program": "dft", "energy_above_hull_meV_per_atom": 9, "magnetic_order": "none"}, "notes_on_the_results": {"notes": ["Those differ slightly, which adds to the error of any difference between the runs, and can by itself fail a check.", "Relaxing doubles the face's cell.", "Another cut of this face gives 1.14 J/m²."]}, "run_times": {"this_property": ["The learned potential PET-OMat, first guess at the structure, which DFT may not use (12 atoms): 6 s on 4 vCPUs (Intel Xeon).", "The learned potential PET-OMat, screening and relaxations of candidate slabs, 3 runs (at most 112 atoms): from 63 s (1 face) to 12 min (14 faces) on 16 vCPUs, summing to 15 min.", "r²SCAN relaxation in a fixed cell, 4 runs (cell with vacuum, 6 steps): from 35 s (24 atoms, 60 k-points) to 90 s (48 atoms, 20 k-points) on 16 vCPUs, summing to 4.5 min.", "r²SCAN single point (24 atoms, 196 k-points, cell with vacuum): 85 s on 16 vCPUs (Intel Xeon).", "r²SCAN single point, 7 runs: from 49 s (12 atoms, 1,092 k-points) to 4.1 min (48 atoms, 42 k-points, cell with vacuum) on 16 vCPUs (Intel Xeon), summing to 12 min.", "Together these used 9.0 vCPU-hours.", "These runs were for 4 cuts of its faces together."]}}